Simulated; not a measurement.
{"formula": "Fe4NiIr5", "space_group": "C2/m", "property": "magnetic ground state among collinear orders", "method": {"name": "r²SCAN", "program": "dft", "known_error": "On metals of V to Ni other than oxides and halides in our tests, it told rightly whether a magnet has a net moment or is an antiferromagnet in 82 of 96, made strong magnets' net moments 14% too large on average, and gave moments to 13 of 22 that have no magnetic order. Its competing phases and elements may have used any of our builds. Put on one zero, their energies agreed within 0.13 meV per atom in nine of ten, but about one magnetic run in fifty ended in another state."}, "notes": ["The moments are spins alone, and a site's is that within a sphere whose radius is about 0.4 of its atom's shortest bond.", "A label such as Fe1 counts that element's sites, in the structure's order.", "The values with spin–orbit coupling rest on a further run, with no atom moved and the spins started along c. All the others leave it out.", "r²SCAN puts the magnetic metals Cr, Fe and Co too low in energy beside many of their compounds, so one that has been made can seem unstable, most of all where that element is among its competing phases.", "Plain r²SCAN's moments in the antiferromagnetic metals that we tested were about right where the measured ones are large, but 1 to 2 μB too high where those are about 2 μB or less. Plain r²SCAN also gives moments, small or large, to many metals that have no magnetic order."], "caution": "Some of these results are doubtful; see the notes after them.", "values": {"magnetic_order": "antiferromagnetic", "kind_of_order_is_decided_in_this_method": true, "net_moment_μB_per_formula_unit": 0.0, "site_moments_μB": {"Fe1": [3.06, -3.06], "Fe2": [3.15, -3.15], "Ni": [0.76, -0.76]}, "with_spin_orbit": {"sizes_of_spin_moments_μB": {"Fe": 3.09, "Ni": 0.74}}, "without_it_on_the_same_k_points": {"sizes_of_spin_moments_μB": {"Fe": 3.1, "Ni": 0.76}}, "list_of_orders": [{"order": "the ground state's order (spins opposed in none of the Fe1–Fe1 pairs at 2.71 Å, none at 2.77 Å, all at 4.46 Å and 2/3 of the Fe2–Fe2 pairs at 4.47 Å)", "energy_meV_per_magnetic_atom": -50}, {"order": "spins opposed in none of the Fe1–Fe1 pairs at 2.71 Å, none at 2.77 Å, all at 4.46 Å and 1/3 of the Fe2–Fe2 pairs at 4.47 Å", "energy_meV_per_magnetic_atom": -23}, {"order": "spins opposed in none of the Fe1–Fe1 pairs at 2.71 Å, all at 2.77 Å, none at 4.46 Å and 2/3 of the Fe2–Fe2 pairs at 4.47 Å", "energy_meV_per_magnetic_atom": -18.8}, {"order": "parallel spins", "energy_meV_per_magnetic_atom": 0}, {"order": "spins opposed in all of the Fe1–Fe1 pairs at 2.71 Å, half at 2.77 Å, none at 4.46 Å and 2/3 of the Fe2–Fe2 pairs at 4.47 Å", "energy_meV_per_magnetic_atom": 4.5}]}, "structure": {"cell": {"a": 11.474, "b": 2.685, "c": 8.828, "beta": 103.99}, "sites": [["Fe", "4i", 0.2001, 0, 0.5986], ["Fe", "4i", 0.4008, 0, 0.1963], ["Ni", "2a", 0, 0, 0], ["Ir", "2d", 0, 0.5, 0.5], ["Ir", "4i", 0.0996, 0, 0.299], ["Ir", "4i", 0.3001, 0, 0.8987]], "relaxed_in": "r²SCAN", "starting_structure": "a calculated one from the Alexandria database"}, "ground_state": {"method": "r²SCAN", "program": "dft", "energy_above_hull_meV_per_atom": 62}, "notes_on_the_results": {"notes": ["By their coarse meshes of k-points, the list's energies can be several meV off.", "Spins are parallel out to 2.73 Å, and opposed in all of the Fe2–Fe2 pairs at 4.47 Å and in all of the Fe1–Fe1 pairs at 4.50 Å.", "This is the lowest state found from 28 collinear starts. The list's distances and energies, per Fe or Ni atom, are from rougher runs with fewer k-points, on the structure relaxed from parallel spins. With the two compared states relaxed and with the full k-points, this state lies 67 meV per Fe or Ni atom below parallel spins. The list leaves out further states, from −11.8 up."]}}